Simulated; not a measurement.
{"material": "amorphous Si₀.₉B₀.₁O₀.₇₈N₀.₇₈ on 4H-SiC", "family": "amorphous insulators on GaN and silicon carbide", "design": {"channel": "4H-SiC", "host": "Si", "guest": "B", "share": 0.1, "nitrogen": 0.5}, "what": "one periodic stack of amorphous Si₀.₉B₀.₁O₀.₇₈N₀.₇₈ and 4H-SiC(0001), with two interfaces", "formula": "B5C120H24N43O43Si164", "method": "Quenched from the melt with the learned potential PET-MAD, and partly relaxed in r²SCAN with the channel's inner planes held. The barriers use this stack's line-up, HSE06 edges for the channel, and dielectric-dependent PBE0 edges for the vibrating glass. The channel is two mirrored halves, whose backs are capped with hydrogen and face each other across a gap.", "check_against_measurements": {"summary": "Barriers for holes were compared with 18 photoemission values from three groups, mostly of simple oxides on GaN. A change of insulator within one group's values was 0.63 eV off, against 1.03 eV for predicting no change, but among the metal oxides alone it was hardly better than predicting no change. Barriers for electrons failed the same check (1.6 eV off, no better than no change), and oxynitrides, the interface's own dipole and the other properties are unchecked.", "properties": {"barrier for holes": {"bar": "missed, with an error in a change of 0.63 eV, where 0.5 was allowed and predicting no change gives 1.03", "least_change_taken_as_resolved": "0.65 eV"}}, "failed": {"barrier for electrons": "an error in a change of 1.63 eV, against a bar of 0.50 and 1.60 for predicting no change"}}, "known_limit": "Against 12 measured cases on GaN and SiC, ten of this method's conduction edges were within about 0.8 eV, as often high as low. MgO's was about 3 eV too low, and that of an oxide of Al and Ti 1.5 eV too high. So a change in the barrier for electrons between insulators was no better than predicting none.", "caveats": ["By our own rule, a cell is partly crystallised if its cations' strongest Bragg peak is over half a perfect crystal's. Glassy ones have 0.15 to 0.4 of it, and some lie between.", "The hybrid's gaps of these glasses can miss those of real films by about 2 eV either way. Silica's is 9.9 eV against a measured 8.9 (Afanas'ev and Stesmans, 2000), and MgO's barriers on GaN are 2.3 eV for holes and 0.1 for electrons, against a measured 1.2 and 2.8 (Supardan and colleagues, 2019)."], "against_photoemission": "This very pair wasn't compared. In the check's SiO₂ on 4H-SiC, the insulator's conduction edge over the channel's valence edge is 0.13 eV above one group's measured value, and the barrier for holes is 0.88 eV above one group's measured value. Nitrogen moves the valence edge, and this design may miss by another amount.", "quench_ps": 13.8, "partly_crystallised": false, "strongest_bragg_peak_of_the_cations": 0.284, "barriers_ev": {"electrons": 2.14, "holes": 0.717}, "r2scan_gap_at_one_k_point_ev": 0.715, "largest_force_left_ev_angstrom": 0.053, "structure_from_learned_potential": {"lattice_angstrom": [[9.228, 5.328, 0.0], [-9.228, 5.328, 0.0], [0.0, 0.0, 45.892]], "sites_fractional": [["Si", 0.0051, 0.512, 0.5991], ["Si", 0.1664, 0.8405, 0.5958], ["Si", 0.994, 0.0017, 0.5969], ["Si", 0.1627, 0.332, 0.5955], ["Si", 0.3364, 0.6701, 0.5992], ["Si", 0.33, 0.172, 0.5961], ["Si", 0.4998, 0.503, 0.5958], ["Si", 0.6675, 0.8401, 0.6002], ["Si", 0.499, 0.0076, 0.5986], ["Si", 0.663, 0.3393, 0.5965], ["Si", 0.833, 0.6714, 0.596], ["Si", 0.8297, 0.178, 0.5985], ["C", 0.1711, 0.673, 0.5838], ["C", 0.3332, 0.0051, 0.5837], ["C", 0.1613, 0.1649, 0.5821], ["C", 0.3317, 0.5022, 0.5838], ["C", 0.5009, 0.8379, 0.5857], ["C", 0.4982, 0.3369, 0.5819], ["C", 0.6665, 0.6735, 0.5842], ["C", 0.8294, 0.0067, 0.5851], ["C", 0.6643, 0.1719, 0.5832], ["C", 0.8347, 0.5044, 0.5842], ["C", 0.9977, 0.8376, 0.5824], ["C", 0.9987, 0.3409, 0.5846], ["Si", 0.1678, 0.6674, 0.5426], ["Si", 0.3336, 0.0008, 0.5424], ["Si", 0.1656, 0.1657, 0.5417], ["Si", 0.3329, 0.5005, 0.5423], ["Si", 0.5003, 0.8341, 0.5433], ["Si", 0.4997, 0.3336, 0.5416], ["Si", 0.6668, 0.6684, 0.5425], ["Si", 0.832, 0.0011, 0.5429], ["Si", 0.6661, 0.1673, 0.5424], ["Si", 0.834, 0.5005, 0.5425], ["Si", 0.9997, 0.8343, 0.5418], ["Si", 0.9992, 0.3349, 0.5427], ["C", 0.1667, 0.5, 0.5287], ["C", 0.3333, 0.8333, 0.5287], ["C", 0.1667, 1.0, 0.5287], ["C", 0.3333, 0.3333, 0.5287], ["C", 0.5, 0.6667, 0.5287], ["C", 0.5, 0.1667, 0.5287], ["C", 0.6667, 0.5, 0.5287], ["C", 0.8333, 0.8333, 0.5287], ["C", 0.6667, 1.0, 0.5287], ["C", 0.8333, 0.3333, 0.5287], ["C", 0.0, 0.6667, 0.5287], ["C", 0.0, 0.1667, 0.5287], ["Si", 0.1667, 0.5, 0.4874], ["Si", 0.3333, 0.8333, 0.4874], ["Si", 0.1667, 1.0, 0.4874], ["Si", 0.3333, 0.3333, 0.4874], ["Si", 0.5, 0.6667, 0.4874], ["Si", 0.5, 0.1667, 0.4874], ["Si", 0.6667, 0.5, 0.4874], ["Si", 0.8333, 0.8333, 0.4874], ["Si", 0.6667, 1.0, 0.4874], ["Si", 0.8333, 0.3333, 0.4874], ["Si", 0.0, 0.6667, 0.4874], ["Si", 0.0, 0.1667, 0.4874], ["C", 0.1667, 0.6667, 0.4737], ["C", 0.3333, 0.0, 0.4737], ["C", 0.1667, 0.1667, 0.4737], ["C", 0.3333, 0.5, 0.4737], ["C", 0.5, 0.8333, 0.4737], ["C", 0.5, 0.3333, 0.4737], ["C", 0.6667, 0.6667, 0.4737], ["C", 0.8333, 0.0, 0.4737], ["C", 0.6667, 0.1667, 0.4737], ["C", 0.8333, 0.5, 0.4737], ["C", 0.0, 0.8333, 0.4737], ["C", 0.0, 0.3333, 0.4737], ["Si", 0.1667, 0.6667, 0.4325], ["Si", 0.3333, 0.0, 0.4325], ["Si", 0.1667, 0.1667, 0.4325], ["Si", 0.3333, 0.5, 0.4325], ["Si", 0.5, 0.8333, 0.4325], ["Si", 0.5, 0.3333, 0.4325], ["Si", 0.6667, 0.6667, 0.4325], ["Si", 0.8333, 0.0, 0.4325], ["Si", 0.6667, 0.1667, 0.4325], ["Si", 0.8333, 0.5, 0.4325], ["Si", 0.0, 0.8333, 0.4325], ["Si", 0.0, 0.3333, 0.4325], ["C", 1.0, 0.5, 0.4189], ["C", 0.1667, 0.8333, 0.4189], ["C", 0.0, 0.0, 0.4189], ["C", 0.1667, 0.3333, 0.4189], ["C", 0.3333, 0.6667, 0.4189], ["C", 0.3333, 0.1667, 0.4189], ["C", 0.5, 0.5, 0.4189], ["C", 0.6667, 0.8333, 0.4189], ["C", 0.5, 1.0, 0.4189], ["C", 0.6667, 0.3333, 0.4189], ["C", 0.8333, 0.6667, 0.4189], ["C", 0.8333, 0.1667, 0.4189], ["Si", 1.0, 0.5, 0.3777], ["Si", 0.1667, 0.8333, 0.3777], ["Si", 0.0, 0.0, 0.3777], ["Si", 0.1667, 0.3333, 0.3777], ["Si", 0.3333, 0.6667, 0.3777], ["Si", 0.3333, 0.1667, 0.3777], ["Si", 0.5, 0.5, 0.3777], ["Si", 0.6667, 0.8333, 0.3777], ["Si", 0.5, 1.0, 0.3777], ["Si", 0.6667, 0.3333, 0.3777], ["Si", 0.8333, 0.6667, 0.3777], ["Si", 0.8333, 0.1667, 0.3777], ["C", 0.1667, 0.6667, 0.3639], ["C", 0.3333, 0.0, 0.3639], ["C", 0.1667, 0.1667, 0.3639], ["C", 0.3333, 0.5, 0.3639], ["C", 0.5, 0.8333, 0.3639], ["C", 0.5, 0.3333, 0.3639], ["C", 0.6667, 0.6667, 0.3639], ["C", 0.8333, 0.0, 0.3639], ["C", 0.6667, 0.1667, 0.3639], ["C", 0.8333, 0.5, 0.3639], ["C", 0.0, 0.8333, 0.3639], ["C", 0.0, 0.3333, 0.3639], ["H", 0.1667, 0.6667, 0.3406], ["H", 0.3333, 0.0, 0.3406], ["H", 0.1667, 0.1667, 0.3406], ["H", 0.3333, 0.5, 0.3406], ["H", 0.5, 0.8333, 0.3406], ["H", 0.5, 0.3333, 0.3406], ["H", 0.6667, 0.6667, 0.3406], ["H", 0.8333, 0.0, 0.3406], ["H", 0.6667, 0.1667, 0.3406], ["H", 0.8333, 0.5, 0.3406], ["H", 0.0, 0.8333, 0.3406], ["H", 0.0, 0.3333, 0.3406], ["Si", 0.0043, 0.4993, 0.9969], ["Si", 0.1744, 0.837, 0.0008], ["Si", 0.9985, 0.9963, 0.0017], ["Si", 0.1614, 0.3252, 0.9983], ["Si", 0.3369, 0.6693, 0.9989], ["Si", 0.3355, 0.1663, 0.0], ["Si", 0.5013, 0.5046, 0.9984], ["Si", 0.6672, 0.8329, 0.0005], ["Si", 0.5048, 0.0066, 0.0035], ["Si", 0.6718, 0.3341, 0.0007], ["Si", 0.8361, 0.6689, 0.0011], ["Si", 0.8323, 0.165, 0.0025], ["C", 0.1676, 0.6645, 0.0118], ["C", 0.3357, 0.0034, 0.0158], ["C", 0.1682, 0.1654, 0.0132], ["C", 0.3306, 0.4975, 0.0116], ["C", 0.5011, 0.8342, 0.0138], ["C", 0.5029, 0.3365, 0.0116], ["C", 0.667, 0.6658, 0.0143], ["C", 0.8325, 0.9986, 0.015], ["C", 0.6707, 0.1705, 0.0159], ["C", 0.8395, 0.5021, 0.0123], ["C", 0.0045, 0.8333, 0.0141], ["C", 0.0023, 0.3352, 0.0133], ["Si", 0.1662, 0.6654, 0.0543], ["Si", 0.3331, 0.0007, 0.0558], ["Si", 0.1671, 0.1666, 0.0548], ["Si", 0.3324, 0.4993, 0.054], ["Si", 0.5002, 0.833, 0.055], ["Si", 0.5005, 0.3343, 0.0543], ["Si", 0.6664, 0.6663, 0.055], ["Si", 0.8327, 0.9993, 0.0555], ["Si", 0.6675, 0.1675, 0.056], ["Si", 0.8352, 0.5005, 0.0545], ["Si", 0.0009, 0.8336, 0.0552], ["Si", 0.0011, 0.3347, 0.0547], ["C", 0.1667, 0.5, 0.0685], ["C", 0.3333, 0.8333, 0.0685], ["C", 0.1667, 1.0, 0.0685], ["C", 0.3333, 0.3333, 0.0685], ["C", 0.5, 0.6667, 0.0685], ["C", 0.5, 0.1667, 0.0685], ["C", 0.6667, 0.5, 0.0685], ["C", 0.8333, 0.8333, 0.0685], ["C", 0.6667, 1.0, 0.0685], ["C", 0.8333, 0.3333, 0.0685], ["C", 0.0, 0.6667, 0.0685], ["C", 0.0, 0.1667, 0.0685], ["Si", 0.1667, 0.5, 0.1097], ["Si", 0.3333, 0.8333, 0.1097], ["Si", 0.1667, 1.0, 0.1097], ["Si", 0.3333, 0.3333, 0.1097], ["Si", 0.5, 0.6667, 0.1097], ["Si", 0.5, 0.1667, 0.1097], ["Si", 0.6667, 0.5, 0.1097], ["Si", 0.8333, 0.8333, 0.1097], ["Si", 0.6667, 1.0, 0.1097], ["Si", 0.8333, 0.3333, 0.1097], ["Si", 0.0, 0.6667, 0.1097], ["Si", 0.0, 0.1667, 0.1097], ["C", 0.1667, 0.6667, 0.1235], ["C", 0.3333, 0.0, 0.1235], ["C", 0.1667, 0.1667, 0.1235], ["C", 0.3333, 0.5, 0.1235], ["C", 0.5, 0.8333, 0.1235], ["C", 0.5, 0.3333, 0.1235], ["C", 0.6667, 0.6667, 0.1235], ["C", 0.8333, 0.0, 0.1235], ["C", 0.6667, 0.1667, 0.1235], ["C", 0.8333, 0.5, 0.1235], ["C", 0.0, 0.8333, 0.1235], ["C", 0.0, 0.3333, 0.1235], ["Si", 0.1667, 0.6667, 0.1646], ["Si", 0.3333, 0.0, 0.1646], ["Si", 0.1667, 0.1667, 0.1646], ["Si", 0.3333, 0.5, 0.1646], ["Si", 0.5, 0.8333, 0.1646], ["Si", 0.5, 0.3333, 0.1646], ["Si", 0.6667, 0.6667, 0.1646], ["Si", 0.8333, 0.0, 0.1646], ["Si", 0.6667, 0.1667, 0.1646], ["Si", 0.8333, 0.5, 0.1646], ["Si", 0.0, 0.8333, 0.1646], ["Si", 0.0, 0.3333, 0.1646], ["C", 1.0, 0.5, 0.1782], ["C", 0.1667, 0.8333, 0.1782], ["C", 0.0, 0.0, 0.1782], ["C", 0.1667, 0.3333, 0.1782], ["C", 0.3333, 0.6667, 0.1782], ["C", 0.3333, 0.1667, 0.1782], ["C", 0.5, 0.5, 0.1782], ["C", 0.6667, 0.8333, 0.1782], ["C", 0.5, 1.0, 0.1782], ["C", 0.6667, 0.3333, 0.1782], ["C", 0.8333, 0.6667, 0.1782], ["C", 0.8333, 0.1667, 0.1782], ["Si", 1.0, 0.5, 0.2195], ["Si", 0.1667, 0.8333, 0.2195], ["Si", 0.0, 0.0, 0.2195], ["Si", 0.1667, 0.3333, 0.2195], ["Si", 0.3333, 0.6667, 0.2195], ["Si", 0.3333, 0.1667, 0.2195], ["Si", 0.5, 0.5, 0.2195], ["Si", 0.6667, 0.8333, 0.2195], ["Si", 0.5, 1.0, 0.2195], ["Si", 0.6667, 0.3333, 0.2195], ["Si", 0.8333, 0.6667, 0.2195], ["Si", 0.8333, 0.1667, 0.2195], ["C", 0.1667, 0.6667, 0.2332], ["C", 0.3333, 0.0, 0.2332], ["C", 0.1667, 0.1667, 0.2332], ["C", 0.3333, 0.5, 0.2332], ["C", 0.5, 0.8333, 0.2332], ["C", 0.5, 0.3333, 0.2332], ["C", 0.6667, 0.6667, 0.2332], ["C", 0.8333, 0.0, 0.2332], ["C", 0.6667, 0.1667, 0.2332], ["C", 0.8333, 0.5, 0.2332], ["C", 0.0, 0.8333, 0.2332], ["C", 0.0, 0.3333, 0.2332], ["H", 0.1667, 0.6667, 0.2565], ["H", 0.3333, 0.0, 0.2565], ["H", 0.1667, 0.1667, 0.2565], ["H", 0.3333, 0.5, 0.2565], ["H", 0.5, 0.8333, 0.2565], ["H", 0.5, 0.3333, 0.2565], ["H", 0.6667, 0.6667, 0.2565], ["H", 0.8333, 0.0, 0.2565], ["H", 0.6667, 0.1667, 0.2565], ["H", 0.8333, 0.5, 0.2565], ["H", 0.0, 0.8333, 0.2565], ["H", 0.0, 0.3333, 0.2565], ["Si", 0.0971, 0.7206, 0.703], ["Si", 0.5292, 0.8874, 0.7566], ["B", 0.8862, 0.7378, 0.7617], ["N", 0.1844, 0.6909, 0.9117], ["N", 0.1652, 0.1847, 0.6829], ["N", 0.3026, 0.4185, 0.7182], ["N", 0.3512, 0.1626, 0.7287], ["O", 0.1818, 0.549, 0.7522], ["O", 0.436, 0.2918, 0.7774], ["O", 0.4368, 0.1422, 0.8327], ["N", 0.8375, 0.1702, 0.965], ["O", 0.5095, 0.4927, 0.6312], ["N", 0.6443, 0.3059, 0.7422], ["Si", 0.8782, 0.2789, 0.8853], ["Si", 0.5057, 0.748, 0.6598], ["B", 0.0432, 0.898, 0.8735], ["Si", 0.3999, 0.6174, 0.8291], ["N", 0.8124, 0.1941, 0.8187], ["O", 0.9937, 0.5687, 0.7193], ["O", 0.6596, 0.7209, 0.7841], ["Si", 0.2749, 0.8633, 0.8919], ["N", 0.0295, 0.5547, 0.6369], ["Si", 0.4896, 0.325, 0.7435], ["Si", 0.8172, 0.3045, 0.9496], ["Si", 0.3651, 0.0207, 0.9522], ["O", 0.8404, 0.6894, 0.9656], ["O", 0.9779, 0.9821, 0.8717], ["O", 0.5757, 0.7865, 0.7373], ["Si", 0.1417, 0.8383, 0.7937], ["N", 0.197, 0.9613, 0.8792], ["N", 0.8544, 0.9268, 0.693], ["O", 0.4955, 0.5272, 0.9626], ["N", 0.1114, 0.2875, 0.8413], ["N", 0.6415, 0.3328, 0.6345], ["Si", 0.0754, 0.5184, 0.9207], ["Si", 0.6668, 0.1963, 0.6484], ["Si", 0.0039, 0.7008, 0.6458], ["O", 0.1451, 0.3032, 0.6304], ["O", 0.906, 0.4137, 0.7651], ["O", 0.9541, 0.7482, 0.8731], ["O", 0.4983, 0.6732, 0.9121], ["Si", 0.3188, 0.9934, 0.7411], ["N", 0.3845, 0.9417, 0.9213], ["N", 0.9694, 0.9873, 0.9645], ["N", 0.5656, 0.7595, 0.8342], ["O", 0.141, 0.433, 0.6733], ["Si", 0.7616, 0.4232, 0.7683], ["O", 0.7429, 0.1034, 0.7276], ["N", 0.6742, 0.841, 0.6394], ["O", 0.3258, 0.0298, 0.6796], ["O", 0.6955, 0.3311, 0.9652], ["Si", 0.8408, 0.9188, 0.6583], ["Si", 0.1564, 0.3354, 0.699], ["O", 0.1482, 0.839, 0.6314], ["N", 0.7833, 0.3453, 0.8635], ["O", 0.1802, 0.8552, 0.725], ["O", 0.8965, 0.1905, 0.7728], ["O", 0.343, 0.1531, 0.9635], ["O", 0.8541, 0.6811, 0.6318], ["N", 0.9507, 0.0262, 0.7442], ["N", 0.4808, 0.997, 0.7369], ["N", 0.2865, 0.5123, 0.8025], ["Si", 0.6441, 0.6855, 0.7478], ["N", 0.8791, 0.9893, 0.813], ["O", 0.2063, 0.6974, 0.6823], ["N", 0.3568, 0.6851, 0.9605], ["O", 0.6802, 0.8871, 0.8831], ["O", 0.3814, 0.3456, 0.8252], ["Si", 0.3, 0.9921, 0.8467], ["Si", 0.2093, 0.3965, 0.873], ["Si", 0.7012, 0.3663, 0.8944], ["Si", 0.5078, 0.6745, 0.9469], ["O", 0.8668, 0.1365, 0.8691], ["O", 0.1687, 0.9306, 0.8243], ["Si", 0.9046, 0.1545, 0.7383], ["O", 0.396, 0.7711, 0.7765], ["Si", 0.4597, 0.4896, 0.7024], ["N", 0.3234, 0.1969, 0.6332], ["N", 0.1322, 0.6813, 0.7993], ["N", 0.8341, 0.8159, 0.915], ["N", 0.3532, 0.5703, 0.8638], ["Si", 0.2888, 0.7783, 0.942], ["O", 0.5179, 0.6353, 0.6819], ["O", 0.3639, 0.8898, 0.8607], ["N", 0.3463, 0.6636, 0.6374], ["N", 0.6128, 0.1563, 0.6842], ["O", 0.1392, 0.1796, 0.7907], ["N", 0.6696, 0.3549, 0.8049], ["O", 0.9929, 0.7384, 0.6795], ["Si", 0.4794, 0.2812, 0.8101], ["N", 0.6666, 0.8139, 0.9625], ["O", 0.8118, 0.2, 0.6343], ["Si", 0.8481, 0.9632, 0.8943], ["Si", 0.227, 0.327, 0.8111], ["N", 0.0124, 0.3103, 0.7213], ["Si", 0.2373, 0.6309, 0.7829], ["B", 0.4087, 0.3164, 0.8927], ["O", 0.5087, 0.0346, 0.9686], ["Si", 0.6871, 0.8559, 0.8057], ["N", 0.5152, 0.0361, 0.6353], ["B", 0.7806, 0.1156, 0.7902], ["Si", 0.3214, 0.1775, 0.6927], ["N", 0.6535, 0.9755, 0.7851], ["Si", 0.8288, 0.8242, 0.9511], ["N", 0.468, 0.348, 0.6825], ["Si", 0.1818, 0.5795, 0.6568], ["N", 0.0596, 0.3993, 0.894], ["O", 0.4799, 0.8623, 0.6794], ["N", 0.9921, 0.0116, 0.6355], ["N", 0.292, 0.3234, 0.8924], ["N", 0.9901, 0.47, 0.9541], ["Si", 0.0238, 0.459, 0.7386], ["N", 0.2165, 0.8558, 0.9644], ["O", 0.5249, 0.302, 0.894], ["Si", 0.9972, 0.0157, 0.7809], ["N", 0.7717, 0.2762, 0.9138], ["Si", 0.1537, 0.1694, 0.6462], ["Si", 0.4584, 0.9989, 0.6707], ["Si", 0.9314, 0.1451, 0.8351], ["B", 0.8799, 0.9059, 0.7223], ["Si", 0.5546, 0.7113, 0.8759], ["N", 0.9984, 0.852, 0.7794], ["O", 0.2809, 0.9682, 0.7753], ["O", 0.7811, 0.5305, 0.9063], ["Si", 0.803, 0.6796, 0.8917], ["O", 0.8181, 0.5934, 0.7712], ["N", 0.5592, 0.5095, 0.735], ["Si", 0.6253, 0.1542, 0.7217], ["N", 0.8221, 0.7636, 0.7366], ["O", 0.1258, 0.2822, 0.9628], ["Si", 0.4905, 0.3446, 0.6462], ["Si", 0.9723, 0.1391, 0.9514], ["O", 0.6541, 0.6302, 0.8737], ["O", 0.9251, 0.1019, 0.9175], ["Si", 0.7547, 0.3041, 0.8282]]}, "structure_after_r2scan": {"lattice_angstrom": [[9.228, 5.328, 0.0], [-9.228, 5.328, 0.0], [0.0, 0.0, 45.892]], "sites_fractional": [["Si", 0.005, 0.5081, 0.5988], ["Si", 0.1657, 0.8368, 0.5958], ["Si", 0.9936, 0.9983, 0.5969], ["Si", 0.1625, 0.3282, 0.5955], ["Si", 0.3358, 0.666, 0.599], ["Si", 0.3297, 0.1685, 0.596], ["Si", 0.4996, 0.499, 0.5957], ["Si", 0.667, 0.836, 0.6], ["Si", 0.4989, 0.0036, 0.5985], ["Si", 0.6628, 0.3356, 0.5965], ["Si", 0.8332, 0.6678, 0.5959], ["Si", 0.8296, 0.1745, 0.5983], ["C", 0.1709, 0.6702, 0.5837], ["C", 0.3328, 0.0018, 0.5837], ["C", 0.1612, 0.1621, 0.5819], ["C", 0.3315, 0.4986, 0.5837], ["C", 0.5004, 0.8345, 0.5855], ["C", 0.4982, 0.3337, 0.5818], ["C", 0.6665, 0.6699, 0.5842], ["C", 0.8293, 0.0038, 0.585], ["C", 0.6642, 0.1687, 0.583], ["C", 0.8342, 0.5009, 0.584], ["C", 0.9976, 0.8348, 0.5823], ["C", 0.9989, 0.3377, 0.5844], ["Si", 0.1679, 0.667, 0.5426], ["Si", 0.3335, 0.0002, 0.5424], ["Si", 0.1654, 0.1651, 0.5417], ["Si", 0.3328, 0.4998, 0.5425], ["Si", 0.5002, 0.8334, 0.5434], ["Si", 0.4996, 0.333, 0.5416], ["Si", 0.6668, 0.6678, 0.5426], ["Si", 0.8319, 0.0005, 0.543], ["Si", 0.6661, 0.1668, 0.5424], ["Si", 0.8339, 0.4998, 0.5426], ["Si", 0.9996, 0.834, 0.5419], ["Si", 0.9993, 0.3344, 0.5427], ["C", 0.1667, 0.5, 0.5287], ["C", 0.3333, 0.8333, 0.5287], ["C", 0.1667, 1.0, 0.5287], ["C", 0.3333, 0.3333, 0.5287], ["C", 0.5, 0.6667, 0.5287], ["C", 0.5, 0.1667, 0.5287], ["C", 0.6667, 0.5, 0.5287], ["C", 0.8333, 0.8333, 0.5287], ["C", 0.6667, 1.0, 0.5287], ["C", 0.8333, 0.3333, 0.5287], ["C", 0.0, 0.6667, 0.5287], ["C", 0.0, 0.1667, 0.5287], ["Si", 0.1667, 0.5, 0.4874], ["Si", 0.3333, 0.8333, 0.4874], ["Si", 0.1667, 1.0, 0.4874], ["Si", 0.3333, 0.3333, 0.4874], ["Si", 0.5, 0.6667, 0.4874], ["Si", 0.5, 0.1667, 0.4874], ["Si", 0.6667, 0.5, 0.4874], ["Si", 0.8333, 0.8333, 0.4874], ["Si", 0.6667, 1.0, 0.4874], ["Si", 0.8333, 0.3333, 0.4874], ["Si", 0.0, 0.6667, 0.4874], ["Si", 0.0, 0.1667, 0.4874], ["C", 0.1667, 0.6667, 0.4737], ["C", 0.3333, 0.0, 0.4737], ["C", 0.1667, 0.1667, 0.4737], ["C", 0.3333, 0.5, 0.4737], ["C", 0.5, 0.8333, 0.4737], ["C", 0.5, 0.3333, 0.4737], ["C", 0.6667, 0.6667, 0.4737], ["C", 0.8333, 0.0, 0.4737], ["C", 0.6667, 0.1667, 0.4737], ["C", 0.8333, 0.5, 0.4737], ["C", 0.0, 0.8333, 0.4737], ["C", 0.0, 0.3333, 0.4737], ["Si", 0.1667, 0.6667, 0.4325], ["Si", 0.3333, 0.0, 0.4325], ["Si", 0.1667, 0.1667, 0.4325], ["Si", 0.3333, 0.5, 0.4325], ["Si", 0.5, 0.8333, 0.4325], ["Si", 0.5, 0.3333, 0.4325], ["Si", 0.6667, 0.6667, 0.4325], ["Si", 0.8333, 0.0, 0.4325], ["Si", 0.6667, 0.1667, 0.4325], ["Si", 0.8333, 0.5, 0.4325], ["Si", 0.0, 0.8333, 0.4325], ["Si", 0.0, 0.3333, 0.4325], ["C", 1.0, 0.5, 0.4189], ["C", 0.1667, 0.8333, 0.4189], ["C", 0.0, 0.0, 0.4189], ["C", 0.1667, 0.3333, 0.4189], ["C", 0.3333, 0.6667, 0.4189], ["C", 0.3333, 0.1667, 0.4189], ["C", 0.5, 0.5, 0.4189], ["C", 0.6667, 0.8333, 0.4189], ["C", 0.5, 1.0, 0.4189], ["C", 0.6667, 0.3333, 0.4189], ["C", 0.8333, 0.6667, 0.4189], ["C", 0.8333, 0.1667, 0.4189], ["Si", 1.0, 0.5, 0.3777], ["Si", 0.1667, 0.8333, 0.3777], ["Si", 0.0, 0.0, 0.3777], ["Si", 0.1667, 0.3333, 0.3777], ["Si", 0.3333, 0.6667, 0.3777], ["Si", 0.3333, 0.1667, 0.3777], ["Si", 0.5, 0.5, 0.3777], ["Si", 0.6667, 0.8333, 0.3777], ["Si", 0.5, 1.0, 0.3777], ["Si", 0.6667, 0.3333, 0.3777], ["Si", 0.8333, 0.6667, 0.3777], ["Si", 0.8333, 0.1667, 0.3777], ["C", 0.1667, 0.6667, 0.3639], ["C", 0.3333, 0.0, 0.3639], ["C", 0.1667, 0.1667, 0.3639], ["C", 0.3333, 0.5, 0.3639], ["C", 0.5, 0.8333, 0.3639], ["C", 0.5, 0.3333, 0.3639], ["C", 0.6667, 0.6667, 0.3639], ["C", 0.8333, 0.0, 0.3639], ["C", 0.6667, 0.1667, 0.3639], ["C", 0.8333, 0.5, 0.3639], ["C", 0.0, 0.8333, 0.3639], ["C", 0.0, 0.3333, 0.3639], ["H", 0.1667, 0.6667, 0.3406], ["H", 0.3333, 0.0, 0.3406], ["H", 0.1667, 0.1667, 0.3406], ["H", 0.3333, 0.5, 0.3406], ["H", 0.5, 0.8333, 0.3406], ["H", 0.5, 0.3333, 0.3406], ["H", 0.6667, 0.6667, 0.3406], ["H", 0.8333, 0.0, 0.3406], ["H", 0.6667, 0.1667, 0.3406], ["H", 0.8333, 0.5, 0.3406], ["H", 0.0, 0.8333, 0.3406], ["H", 0.0, 0.3333, 0.3406], ["Si", 0.0026, 0.4967, 0.9965], ["Si", 0.1727, 0.834, 0.0007], ["Si", 0.9971, 0.9936, 0.0013], ["Si", 0.1597, 0.3226, 0.9981], ["Si", 0.3359, 0.6674, 0.9987], ["Si", 0.3341, 0.1635, 0.9997], ["Si", 0.4999, 0.5022, 0.9982], ["Si", 0.6657, 0.8304, 0.0], ["Si", 0.5037, 0.0044, 0.0031], ["Si", 0.6702, 0.3318, 0.0004], ["Si", 0.8343, 0.6664, 0.0008], ["Si", 0.8312, 0.1626, 0.0023], ["C", 0.1664, 0.6621, 0.0119], ["C", 0.3345, 0.0011, 0.0156], ["C", 0.1673, 0.1631, 0.013], ["C", 0.3293, 0.4953, 0.0115], ["C", 0.5004, 0.8328, 0.0136], ["C", 0.5015, 0.3342, 0.0113], ["C", 0.6658, 0.6637, 0.0142], ["C", 0.8315, 0.9964, 0.0149], ["C", 0.6694, 0.1683, 0.0157], ["C", 0.8377, 0.5001, 0.0122], ["C", 0.003, 0.8309, 0.014], ["C", 0.0011, 0.3331, 0.0132], ["Si", 0.1659, 0.6647, 0.0542], ["Si", 0.333, 0.0004, 0.0557], ["Si", 0.1669, 0.1661, 0.0546], ["Si", 0.332, 0.4988, 0.0539], ["Si", 0.5002, 0.8329, 0.0549], ["Si", 0.5003, 0.3338, 0.0541], ["Si", 0.6662, 0.6659, 0.0549], ["Si", 0.8322, 0.9989, 0.0554], ["Si", 0.6673, 0.1671, 0.0559], ["Si", 0.835, 0.5002, 0.0544], ["Si", 0.0008, 0.8332, 0.055], ["Si", 0.0009, 0.3345, 0.0546], ["C", 0.1667, 0.5, 0.0685], ["C", 0.3333, 0.8333, 0.0685], ["C", 0.1667, 1.0, 0.0685], ["C", 0.3333, 0.3333, 0.0685], ["C", 0.5, 0.6667, 0.0685], ["C", 0.5, 0.1667, 0.0685], ["C", 0.6667, 0.5, 0.0685], ["C", 0.8333, 0.8333, 0.0685], ["C", 0.6667, 1.0, 0.0685], ["C", 0.8333, 0.3333, 0.0685], ["C", 0.0, 0.6667, 0.0685], ["C", 0.0, 0.1667, 0.0685], ["Si", 0.1667, 0.5, 0.1097], ["Si", 0.3333, 0.8333, 0.1097], ["Si", 0.1667, 1.0, 0.1097], ["Si", 0.3333, 0.3333, 0.1097], ["Si", 0.5, 0.6667, 0.1097], ["Si", 0.5, 0.1667, 0.1097], ["Si", 0.6667, 0.5, 0.1097], ["Si", 0.8333, 0.8333, 0.1097], ["Si", 0.6667, 1.0, 0.1097], ["Si", 0.8333, 0.3333, 0.1097], ["Si", 0.0, 0.6667, 0.1097], ["Si", 0.0, 0.1667, 0.1097], ["C", 0.1667, 0.6667, 0.1235], ["C", 0.3333, 0.0, 0.1235], ["C", 0.1667, 0.1667, 0.1235], ["C", 0.3333, 0.5, 0.1235], ["C", 0.5, 0.8333, 0.1235], ["C", 0.5, 0.3333, 0.1235], ["C", 0.6667, 0.6667, 0.1235], ["C", 0.8333, 0.0, 0.1235], ["C", 0.6667, 0.1667, 0.1235], ["C", 0.8333, 0.5, 0.1235], ["C", 0.0, 0.8333, 0.1235], ["C", 0.0, 0.3333, 0.1235], ["Si", 0.1667, 0.6667, 0.1646], ["Si", 0.3333, 0.0, 0.1646], ["Si", 0.1667, 0.1667, 0.1646], ["Si", 0.3333, 0.5, 0.1646], ["Si", 0.5, 0.8333, 0.1646], ["Si", 0.5, 0.3333, 0.1646], ["Si", 0.6667, 0.6667, 0.1646], ["Si", 0.8333, 0.0, 0.1646], ["Si", 0.6667, 0.1667, 0.1646], ["Si", 0.8333, 0.5, 0.1646], ["Si", 0.0, 0.8333, 0.1646], ["Si", 0.0, 0.3333, 0.1646], ["C", 1.0, 0.5, 0.1782], ["C", 0.1667, 0.8333, 0.1782], ["C", 0.0, 0.0, 0.1782], ["C", 0.1667, 0.3333, 0.1782], ["C", 0.3333, 0.6667, 0.1782], ["C", 0.3333, 0.1667, 0.1782], ["C", 0.5, 0.5, 0.1782], ["C", 0.6667, 0.8333, 0.1782], ["C", 0.5, 1.0, 0.1782], ["C", 0.6667, 0.3333, 0.1782], ["C", 0.8333, 0.6667, 0.1782], ["C", 0.8333, 0.1667, 0.1782], ["Si", 1.0, 0.5, 0.2195], ["Si", 0.1667, 0.8333, 0.2195], ["Si", 0.0, 0.0, 0.2195], ["Si", 0.1667, 0.3333, 0.2195], ["Si", 0.3333, 0.6667, 0.2195], ["Si", 0.3333, 0.1667, 0.2195], ["Si", 0.5, 0.5, 0.2195], ["Si", 0.6667, 0.8333, 0.2195], ["Si", 0.5, 1.0, 0.2195], ["Si", 0.6667, 0.3333, 0.2195], ["Si", 0.8333, 0.6667, 0.2195], ["Si", 0.8333, 0.1667, 0.2195], ["C", 0.1667, 0.6667, 0.2332], ["C", 0.3333, 0.0, 0.2332], ["C", 0.1667, 0.1667, 0.2332], ["C", 0.3333, 0.5, 0.2332], ["C", 0.5, 0.8333, 0.2332], ["C", 0.5, 0.3333, 0.2332], ["C", 0.6667, 0.6667, 0.2332], ["C", 0.8333, 0.0, 0.2332], ["C", 0.6667, 0.1667, 0.2332], ["C", 0.8333, 0.5, 0.2332], ["C", 0.0, 0.8333, 0.2332], ["C", 0.0, 0.3333, 0.2332], ["H", 0.1667, 0.6667, 0.2565], ["H", 0.3333, 0.0, 0.2565], ["H", 0.1667, 0.1667, 0.2565], ["H", 0.3333, 0.5, 0.2565], ["H", 0.5, 0.8333, 0.2565], ["H", 0.5, 0.3333, 0.2565], ["H", 0.6667, 0.6667, 0.2565], ["H", 0.8333, 0.0, 0.2565], ["H", 0.6667, 0.1667, 0.2565], ["H", 0.8333, 0.5, 0.2565], ["H", 0.0, 0.8333, 0.2565], ["H", 0.0, 0.3333, 0.2565], ["Si", 0.0958, 0.7092, 0.7031], ["Si", 0.5308, 0.8753, 0.7561], ["B", 0.8861, 0.7254, 0.7616], ["N", 0.1814, 0.6837, 0.9114], ["N", 0.1664, 0.1786, 0.6828], ["N", 0.3028, 0.4161, 0.7177], ["N", 0.3531, 0.1516, 0.7283], ["O", 0.1812, 0.5413, 0.7515], ["O", 0.4346, 0.28, 0.7771], ["O", 0.4368, 0.131, 0.8325], ["N", 0.8357, 0.1662, 0.9648], ["O", 0.5093, 0.4866, 0.631], ["N", 0.6452, 0.2943, 0.7421], ["Si", 0.8769, 0.2696, 0.8854], ["Si", 0.5056, 0.7393, 0.6596], ["B", 0.0411, 0.8915, 0.8733], ["Si", 0.3966, 0.6055, 0.8286], ["N", 0.8097, 0.1802, 0.8187], ["O", 0.9917, 0.556, 0.7189], ["O", 0.658, 0.7084, 0.7839], ["Si", 0.2722, 0.8551, 0.8916], ["N", 0.0303, 0.5493, 0.6365], ["Si", 0.4907, 0.3141, 0.7433], ["Si", 0.8163, 0.3013, 0.9497], ["Si", 0.3617, 0.0147, 0.9521], ["O", 0.8387, 0.6864, 0.9654], ["O", 0.9777, 0.977, 0.8716], ["O", 0.5793, 0.7767, 0.7367], ["Si", 0.143, 0.8278, 0.7935], ["N", 0.1946, 0.9519, 0.8786], ["N", 0.8539, 0.9159, 0.693], ["O", 0.4931, 0.5235, 0.9625], ["N", 0.1097, 0.276, 0.8414], ["N", 0.64, 0.326, 0.6343], ["Si", 0.0722, 0.5109, 0.9204], ["Si", 0.6671, 0.1912, 0.6484], ["Si", 0.0043, 0.6943, 0.6459], ["O", 0.1436, 0.296, 0.6302], ["O", 0.9075, 0.4036, 0.7654], ["O", 0.9504, 0.7421, 0.8724], ["O", 0.4959, 0.667, 0.9119], ["Si", 0.3198, 0.9824, 0.7408], ["N", 0.3789, 0.9355, 0.9212], ["N", 0.9665, 0.983, 0.9643], ["N", 0.5628, 0.7457, 0.8341], ["O", 0.137, 0.4236, 0.6731], ["Si", 0.762, 0.4111, 0.7683], ["O", 0.7429, 0.0908, 0.7276], ["N", 0.6735, 0.8343, 0.6392], ["O", 0.327, 0.0222, 0.679], ["O", 0.694, 0.3274, 0.9651], ["Si", 0.8401, 0.9126, 0.6583], ["Si", 0.1567, 0.3283, 0.6989], ["O", 0.1468, 0.8335, 0.6313], ["N", 0.7805, 0.3328, 0.8633], ["O", 0.1801, 0.8443, 0.7249], ["O", 0.8956, 0.1784, 0.7728], ["O", 0.3391, 0.1471, 0.9632], ["O", 0.8556, 0.676, 0.6316], ["N", 0.9509, 0.0147, 0.7442], ["N", 0.4807, 0.9839, 0.7363], ["N", 0.2844, 0.4988, 0.8022], ["Si", 0.6444, 0.6734, 0.7476], ["N", 0.8775, 0.9765, 0.8131], ["O", 0.2065, 0.6888, 0.6823], ["N", 0.3547, 0.681, 0.9602], ["O", 0.6776, 0.878, 0.8823], ["O", 0.3795, 0.3329, 0.825], ["Si", 0.2989, 0.9821, 0.8463], ["Si", 0.2079, 0.3862, 0.8728], ["Si", 0.7011, 0.3595, 0.8939], ["Si", 0.5048, 0.67, 0.9465], ["O", 0.8634, 0.1253, 0.8693], ["O", 0.169, 0.9217, 0.8239], ["Si", 0.9051, 0.1433, 0.7383], ["O", 0.3992, 0.7562, 0.7761], ["Si", 0.4595, 0.4814, 0.7023], ["N", 0.3231, 0.1931, 0.633], ["N", 0.1388, 0.6737, 0.7997], ["N", 0.8333, 0.8113, 0.9146], ["N", 0.3516, 0.5598, 0.8635], ["Si", 0.2842, 0.7719, 0.9418], ["O", 0.5185, 0.6266, 0.6815], ["O", 0.3632, 0.8806, 0.8608], ["N", 0.3452, 0.6557, 0.6372], ["N", 0.6144, 0.1474, 0.6841], ["O", 0.137, 0.1676, 0.7909], ["N", 0.6673, 0.3419, 0.8047], ["O", 0.9928, 0.7284, 0.6796], ["Si", 0.4778, 0.2696, 0.8098], ["N", 0.6641, 0.8095, 0.9621], ["O", 0.8121, 0.1966, 0.6339], ["Si", 0.8459, 0.9594, 0.8934], ["Si", 0.225, 0.3146, 0.8112], ["N", 0.011, 0.2993, 0.7211], ["Si", 0.2384, 0.6195, 0.7824], ["B", 0.4075, 0.3081, 0.8927], ["O", 0.5067, 0.032, 0.9683], ["Si", 0.6851, 0.8428, 0.8056], ["N", 0.5169, 0.0311, 0.6352], ["B", 0.7803, 0.1022, 0.79], ["Si", 0.3214, 0.1684, 0.6925], ["N", 0.6535, 0.9626, 0.7848], ["Si", 0.826, 0.8201, 0.9506], ["N", 0.4668, 0.34, 0.6824], ["Si", 0.1809, 0.5713, 0.6568], ["N", 0.058, 0.391, 0.894], ["O", 0.4798, 0.8536, 0.679], ["N", 0.9913, 0.0063, 0.6354], ["N", 0.2894, 0.3123, 0.8924], ["N", 0.9879, 0.4662, 0.9542], ["Si", 0.0226, 0.4475, 0.7385], ["N", 0.2145, 0.8506, 0.9644], ["O", 0.5247, 0.2945, 0.8938], ["Si", 0.9958, 0.0025, 0.7809], ["N", 0.7724, 0.2716, 0.9139], ["Si", 0.1536, 0.1634, 0.6462], ["Si", 0.4599, 0.9912, 0.6705], ["Si", 0.9303, 0.1332, 0.835], ["B", 0.8794, 0.894, 0.7223], ["Si", 0.5519, 0.7015, 0.8752], ["N", 0.9988, 0.8398, 0.7792], ["O", 0.2825, 0.9568, 0.7751], ["O", 0.7825, 0.5241, 0.9058], ["Si", 0.8012, 0.673, 0.8915], ["O", 0.8165, 0.5808, 0.7711], ["N", 0.558, 0.4978, 0.7347], ["Si", 0.6261, 0.1426, 0.7217], ["N", 0.8223, 0.7515, 0.7364], ["O", 0.1229, 0.2774, 0.9627], ["Si", 0.4902, 0.3387, 0.6462], ["Si", 0.9696, 0.1345, 0.9511], ["O", 0.6506, 0.619, 0.874], ["O", 0.9209, 0.0958, 0.9175], ["Si", 0.7497, 0.2883, 0.8281]]}, "definitions": "The barrier for holes is the channel's valence edge less the insulator's, and that for electrons is the insulator's conduction edge less the channel's. By our own rule, the glass's valence edge passes over one filled level for every 20 anions, which in oxides usually puts it 0.2 to 0.7 eV under the highest, and with nitrogen can put it further. Its conduction edge passes over up to as many empty levels that are spread over fewer than ten atoms.", "run_times": ["r²SCAN and HSE06 on the channel's crystal (8 atoms): 8 s on 16 vCPUs (Intel Xeon).", "melt, quench and vibrations of the glass with PET-MAD, 6 runs (128 atoms): 1,147 to 2,324 s each on 4 vCPUs (AMD EPYC, Intel Xeon).", "r²SCAN relaxation of the glass in the DFT code, 6 runs (128 atoms): 205 to 274 s each on 16 vCPUs (AMD EPYC, Intel Xeon).", "levels of the glass in the DFT code, once with HSE06 and twice with dielectric-dependent PBE0, 6 runs (128 atoms): 194 to 279 s each on 16 vCPUs (AMD EPYC, Intel Xeon).", "melt and quench of the insulator on the channel with PET-MAD, 10 runs (303 atoms): 920 to 2,549 s each on 16 vCPUs (AMD EPYC, Intel Xeon).", "r²SCAN relaxation of the stack in the DFT code, 10 runs (399 atoms): 136 to 517 s each on 16 vCPUs (AMD EPYC, Intel Xeon)."]}